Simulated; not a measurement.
{"formula": "Ba3In2SnBi6", "space_group": "P-3m1", "property": "orbital make-up of the electronic states", "method": {"name": "r²SCAN+rVV10, with Löwdin's projections of the states", "program": "our DFT code", "known_error": "In our tests on 61 crystals, our DFT code and VASP agreed within 0.05 eV on a centre and 1 point on a share nine times in ten, but another choice of orbitals often changes a share by 10 to 60% of itself, and typically moves a centre by 0.1 eV, or by 0.3 for an early metal's d and 0.7 for a metal's p."}, "notes": ["Our DFT code projects the states on free atoms' orbitals, made orthogonal by Löwdin's method, and our own script averages over energy, so counts and shares are approximate.", "A shell's centre is the mean energy of the middle 80% of its filled states, over all its element's atoms, and its marks are the means around their 10% and 90% points. Its count includes its share of the bonds, so a formally empty shell has one too.", "Energies are from the Fermi level, and states are counted down to −17 eV. A shell may have gaps between its marks, so its centre is a mean and needn't be a level. Weight in a distant band can pull a mark far out, and the centre too.", "Densities of states are of both spins, and are converged to about 5%, except beside narrow peaks and in dips. Those at the Fermi level are averaged over about 0.1 eV, so beside a steep edge they take in its tail.", "The rest of the states lies in shells that aren't named, such as most elements' outer s, or in no orbital, as between the atoms. Most metals' empty p shells aren't projected on, so their neighbours' counts and shares take in part of that weight.", "The empty d shell of Ba is projected on for the shares, and not for the counts.", "The d shell of Ba is wide enough to take in part of the neighbours' states, so its weight at the Fermi level can be too high.", "These states are calculated without spin–orbit coupling, which would split Ba 5p, Bi 6p, In 5p and Sn 5p."], "structure": {"cell": {"a": 7.123, "c": 9.98}, "sites": [["Ba", "1a", 0, 0, 0], ["Ba", "2d", "1/3", "2/3", 0.3866], ["In", "2d", "1/3", "2/3", 0.9854], ["Sn", "1b", 0, 0, 0.5], ["Bi", "6i", 0.1802, 0.8198, 0.7198]], "relaxed_in": "r²SCAN+rVV10", "starting_structure": "a calculated one from the Alexandria database"}, "values": {"filled_shells": {"Ba 5p": {"electrons_per_atom": 6.0, "centre_eV": -14.13, "lower_mark_eV": -14.3, "upper_mark_eV": -13.8}, "In 5s": {"electrons_per_atom": 1.7, "centre_eV": -4.58, "lower_mark_eV": -5.9, "upper_mark_eV": -1.5}, "In 5p": {"electrons_per_atom": 1.6, "centre_eV": null, "lower_mark_eV": null, "upper_mark_eV": -0.5}, "Sn 5s": {"electrons_per_atom": 1.7, "centre_eV": -6.89, "lower_mark_eV": -10.7, "upper_mark_eV": -1.5}, "Sn 5p": {"electrons_per_atom": 2.4, "centre_eV": null, "lower_mark_eV": null, "upper_mark_eV": -1.3}, "Bi 6s": {"electrons_per_atom": 1.8, "centre_eV": -10.77, "lower_mark_eV": -12.2, "upper_mark_eV": -6.9}, "Bi 6p": {"electrons_per_atom": 3.6, "centre_eV": -2.32, "lower_mark_eV": -5.8, "upper_mark_eV": -0.6}}, "states_at_the_fermi_level_per_eV_per_atom": 0.42, "mean_states_per_eV_per_atom_in_ranges_from_the_fermi_level": {"−1.5 to 0 eV": 0.52, "−0.3 to 0 eV": 0.41, "0 to 0.3 eV": 0.38, "0 to 1.5 eV": 0.52}, "shares_at_the_fermi_level_percent": {"Bi 6p": 46, "Ba 5d": 20, "In 5p": 17, "Sn 5p": 6, "Bi 6s": 5, "Sn 5s": 1, "In 5s": 1, "the rest": 4}, "states_at_the_fermi_level_per_eV_per_atom_of_its_element": {"Ba 5d": 0.33, "In 5s": 0.021, "In 5p": 0.42, "Sn 5s": 0.069, "Sn 5p": 0.32, "Bi 6s": 0.041, "Bi 6p": 0.39}}, "ground_state": {"method": "r²SCAN+rVV10", "program": "our DFT code", "energy_above_hull_meV_per_atom": 118, "magnetic_order": "none"}, "notes_on_the_results": {"notes": ["Part of In 5p lies far down, among the s bands, which pull its lower mark down to −9.6 eV, and can pull its centre too, which comes out at −2.41 eV, so neither is given as a value.", "Part of Sn 5p lies far down, among the s bands, which pull its lower mark down to −10.7 eV, and can pull its centre too, which comes out at −3.74 eV, so neither is given as a value.", "Within 1.5 eV of the Fermi level the density of states, per eV and atom and averaged over about 0.1 eV, is highest (0.84) at −1.35 eV. Within 1.5 eV of the Fermi level it is lowest (0.32) at +0.60 eV.", "The remaining notes are on the crystal's structure and ground state.", "Spin–orbit coupling takes the ground state's density of states at the Fermi level from 0.42 to 0.50 per eV per atom."]}, "run_times": {"this_property": ["Our DFT code, r²SCAN+rVV10 single point with density of states, 2 runs (12 atoms, 144 k-points, 847-point k-mesh for the density of states): 29 to 48 s each on 16 vCPUs.", "Of these, the runs added for the analysis of the shells (methods run: r²SCAN+rVV10) used 7.7 vCPU-minutes.", "Of these, the runs added for the analysis of the Fermi level (methods run: r²SCAN+rVV10) used 13 vCPU-minutes.", "A calculation may also rest on runs that weren't added for it."]}}